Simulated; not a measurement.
{"formula": "FeV2O4", "space_group": "C2/c", "property": "the elastic constants, and the bulk, shear and Young's moduli, in a hybrid", "method": {"name": "small strains in a hybrid, starting from the crystal as relaxed in HSEsol", "program": "dft", "run_in": "HSEsol", "as_run": ["The DFT code strained the relaxed crystal in HSEsol. Its stresses aren't corrected for its coarse k-mesh, since r²SCAN may not hold this insulator's state."], "by_quantity": ["bulk modulus: HSEsol, Hill's mean", "elastic constant C₁₁, elastic constant C₁₂, elastic constant C₁₃, elastic constant C₃₃, elastic constant C₄₄, elastic constant C₆₆: HSEsol; in the listed cell's axes, as a mean over any domains of the calculated I4_1/amd structure"], "in_general": "The crystal is strained slightly along each independent direction, in the hybrid that relaxed it and its own magnetic order. Each cell's atoms are relaxed on a coarse k-mesh, and r²SCAN's change of stress on a fine one corrects for that, except in a magnetic or correlated insulator, or where a strain nearly closes r²SCAN's gap. The moduli are Hill's means at 0 K. The DFT code relaxes the crystal and each strained cell's atoms, and gives the stresses. Our own scripts combine them and fit the constants."}, "caution": "Some of these results are doubtful; see the notes after them.", "values": {"bulk_modulus_in_GPa": 186, "shear_modulus_in_GPa": 45, "Young's_modulus_in_GPa": 125}, "structure": {"cell": {"a": 8.526, "b": 8.039, "c": 6.057, "beta": 134.72}, "sites": [["Fe", "4e", 0, 0.3749, 0.25], ["V", "4a", 0, 0, 0], ["V", "4c", 0.25, 0.25, 0], ["O", "8f", 0.0051, 0.2462, 0.9745], ["O", "8f", 0.2194, 0.0037, 0.9603]], "relaxed_in": "HSEsol", "starting_structure": "a measured one from the Crystallography Open Database"}, "notes_on_the_results": {"notes": ["The DFT code strained the relaxed crystal in HSEsol. Its stresses aren't corrected for its coarse k-mesh, since r²SCAN may not hold this insulator's state.", "Elastic constants in GPa (atoms relaxed under strains of about 1%, x along a and y in the plane of a and b): C₁₁ = 242, C₁₂ = 180, C₁₃ = 219, C₂₂ = 194, C₂₃ = 144, C₃₃ = 261, C₄₄ = 83.8, C₅₅ = 91.7, C₆₆ = 83.2, C₁₅ = 1.6, C₂₅ = 0.4, C₃₅ = −1.8, C₄₆ = 0.1.", "A polycrystal, by Hill's mean: bulk modulus 186 GPa, shear modulus 45.0 GPa, Young's modulus 125 GPa, Poisson's ratio 0.39. The crystal is so anisotropic that the mean is only a rough guide, since Reuss's and Voigt's bounds put the shear modulus between 28.0 and 62.0 GPa."]}, "run_times": {"this_calculation": ["HSEsol relaxation in a fixed cell for the elastic constants, 9 runs (14 atoms, 75 k-points, spin-polarised): from 14 min (3 steps) to 96 min (7 steps) on 16 vCPUs, summing to 7.0 h."]}}